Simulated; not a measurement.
{"formula": "V2CrZn", "space_group": "P4/mmm", "property": "optical response and colour of a metal", "method": {"name": "r²SCAN", "program": "dft", "known_error": "In our tests on 21 metals, its reflectance near 633 nm missed the measured one by 4 percentage points in the median, but by 19 to 28 in copper, TiN and AuAl₂, and in an earlier test by 38 in VN."}, "notes": ["The spectrum is that of independent particles, without local fields or spin–orbit coupling. The free electrons' damping isn't calculated, but taken as 0.1 eV. The transitions between bands are smeared by 0.1 eV, and their lifetimes, which would smooth peaks and dips, are left out.", "A reflectance is a flat surface's at normal incidence, and the colour is that of its mirror reflection in daylight. They and ε are means over polarisations. The film is free-standing and has that mean ε, and the sunlight is AM1.5G. The sphere is far smaller than the wavelength, and a value for a range is a mean over photon energy. The dip is the lowest clear local minimum from 390 to 750 nm, and its place is only rough.", "These are the figures of the magnetic order that is given, and can change much with that order. The plasma energy and colour can be far off if the moments are false.", "The lowest plasmon is taken as the first energy at which ε₁ rises through zero with an ε₂ under 2, or under 5 if that zero is sharp. The strongest peak of energy loss can lie far higher. Over 8 eV ε₁ often grazes zero, so the plasmon can be many eV wide, and another zero could have counted. Its energy hasn't been tested against measurement.", "The remaining notes are on the crystal's structure and ground state.", "r²SCAN puts the magnetic metals Cr, Fe and Co too low in energy beside many of their compounds, so one that has been made can seem unstable, most of all where that element is among its competing phases."], "caution": "The crystal's structure or ground state is in some doubt; see the notes after the results.", "values": {"unscreened_plasma_energy_of_free_electrons_eV": 2.26, "least_unscreened_plasma_energy_over_polarisations_eV": 1.8, "polarisation_of_plasmon_and_onset": "across c", "lowest_plasmon_eV": 16.51, "interband_onset_eV": null, "reflectance_percent": {"450 nm": 56, "550 nm": 59, "633 nm": 63, "650 nm": 63}, "permittivity_at_633_nm": {"ε1": 3.4, "ε2": 41}, "dip_in_reflectance": {"wavelength_nm": 450, "reflectance_percent": 56}, "interband_ε2": {"0.5 eV": 47, "0.75 eV": 54, "1 eV": 47, "1.25 eV": 40, "1.5 eV": 35, "2 eV": 39, "3 eV": 26, "5 eV": 8.1}, "colour_CIELAB": {"L*": 82, "a*": 2, "b*": 3, "C*": 3}, "sunlight_absorbed_by_an_opaque_piece_percent": 39, "daylight_through_a_10_nm_film_percent": 13, "width_of_hyperbolic_range_eV": 0.0, "absorption_of_a_small_sphere_in_water_um2_per_um3": {"400 to 700 nm": 8.9, "700 to 1350 nm": 2.9}, "mean_interband_ε2_from_800_to_2500_nm": 45}, "structure": {"cell": {"a": 2.962, "c": 5.896}, "sites": [["V", "2g", 0, 0, 0.2282], ["Cr", "1c", 0.5, 0.5, 0], ["Zn", "1d", 0.5, 0.5, 0.5]], "relaxed_in": "r²SCAN", "starting_structure": "a calculated one from the Alexandria database"}, "ground_state": {"method": "r²SCAN", "program": "dft", "energy_above_hull_meV_per_atom": 75, "magnetic_order": "antiferromagnetic"}, "notes_on_the_results": {"notes": ["The free electrons' plasma energy is 2.26 eV (2.5 across c and 1.8 along c). The plasmon is given for light polarised across c, where the crystal conducts best. That polarisation's ε₁ first rises through zero at 0.26 eV, but with an ε₂ of 101 that is too damped to count as a plasmon. The lowest zero that is sharp, or has little loss, is the plasmon at 16.51 eV.", "Up to 8 eV, the mean ε₂ of the transitions between bands has local peaks of 56 at 0.7 eV and 6.5 at 6.9 eV. For light polarised across c, the ε₂ of the transitions between bands is already over 1 at 0.3 eV, the lowest energy that is looked at, so no onset is given. A clear window, in which it stays under 1 just above the plasmon, is looked for only where the plasmon lies under 5 eV.", "At 633 nm, depending on the polarisation, it reflects 62% across c and 66% along c, a contrast of 3 points by the unrounded values.", "The absorption of a small sphere of it in water has no strong, clear peak between 0.5 and 5 eV, but rises to 60 μm² per μm³ by 5 eV. The sphere's plasmon needs ε₁ near −3.5 and a small ε₂.", "From 2.86 eV to 3.09 eV, ε₁ is negative for one polarisation and positive for another, and that is the widest of several such stretches. But to count as hyperbolic it has to be larger in size than ε₂ in both, and no such range is 0.05 eV wide. Within that stretch it comes nearest at 2.97 eV, where ε is −2.8 + 26i across c and 2.9 + 28i along c.", "The remaining notes are on the crystal's structure and ground state.", "DFT often gives a metal weak moments that the real one lacks, so this one's may not be real."]}, "run_times": {"this_property": ["r²SCAN single point with independent-particle optics (4 atoms, 3,872 k-points, 968-point k-mesh for the optics, 60 bands, k·p interpolation between the k-points, spin-polarised): 1.9 min on 4 vCPUs (AMD EPYC)."]}}